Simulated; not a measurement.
{"formula": "ErLu2N3", "space_group": "P-3m1", "property": "refractive index and optical absorption", "method": {"name": "r²SCAN by independent particles, moved to HSE06's gap, without excitons, local fields, phonons or spin–orbit coupling", "program": "our DFT code", "known_error": "We have no test with 4f electrons held in the core, and in our tests on 54 other crystals with direct gaps over 1.2 eV, it missed the refractive index measured below the gap by 3% on average."}, "notes": ["The 4f electrons of Er are held in the core, so every transition from or to them is missing, and the real crystal can absorb light below these onsets.", "The onsets share the error of HSE06's gap. In our tests on six semiconductors with 4f electrons in the core, HSE06's gap was narrower than the measured one, mostly an edge of absorption, by 0.35 eV on average and by up to 0.6.", "The remaining notes are on the crystal's structure and ground state.", "Er is calculated as trivalent, with its 4f electrons held in the core, so their moment and levels are left out. Its PAW file is pslibrary's, regenerated with an added f projector that was set by agreement with VASP."], "caution": "Some of these results are doubtful; see the notes after them.", "structure": {"cell": {"a": 3.369, "c": 8.251}, "sites": [["Er", "1a", 0, 0, 0], ["Lu", "2d", "1/3", "2/3", 0.3347], ["N", "1b", 0, 0, 0.5], ["N", "2d", "1/3", "2/3", 0.8306]], "relaxed_in": "r²SCAN", "starting_structure": "a calculated one from the Open Quantum Materials Database"}, "values": {"refractive_index_at_long_wavelengths": 3.0, "electronic_permittivity": 9.0, "refractive_index_at_589_nm": 3.17, "birefringence_at_long_wavelengths": 0.002, "birefringence_at_589_nm": 0.0, "abbe_number": null, "onset_of_direct_absorption_at_1_per_μm_eV": 1.54, "onset_above_band_gap_eV": 0.66, "onset_of_direct_absorption_at_10_per_μm_eV": 1.63, "direct_absorption_at_589_nm_per_μm": 20, "efficiency_of_an_ideal_solar_cell_0.5_μm_thick_by_direct_absorption_percent": 14.6}, "ground_state": {"method": "r²SCAN", "program": "our DFT code", "energy_above_hull_meV_per_atom": 2, "magnetic_order_without_4f_moments": "none"}, "notes_on_the_results": {"notes": ["Every transition is moved up by 0.64 eV, which makes the least direct gap 1.54 eV, as in HSE06. The band gap in HSE06 is 0.88 eV, and without phonons nothing is absorbed between the two.", "The transition across r²SCAN's least direct gap, at M, is allowed: its Kane energy 2|p|²/m is 4.17 eV, as a mean over polarisations. That is summed over the 2 transitions within about 0.03 eV of the lowest.", "Up to 9 eV, the mean ε₂, smoothed by 0.1 eV, has a peak of 6.0 at 2.0 eV.", "Light of 589 nm lies above the direct gap, so the index there is the real part of a complex one, which we haven't tested and which can change fast with the wavelength. The index doesn't rise from 656 nm to 486, where it is 3.37 and 2.91, so it has no Abbe number.", "Sunlight (AM1.5G) offers 52.1 mA/cm² above the band gap of 0.88 eV, of which a film 500 nm thick on a mirror, with no reflection at its front, absorbs 27.6 by direct transitions. With only the radiative loss of a perfect absorber with that gap, a film's efficiency would be 14.6%. With so indirect a gap a real film also absorbs with a phonon's help, as silicon does, and could be far more efficient.", "The remaining notes are on the crystal's structure and ground state.", "In r²SCAN, a gap as narrow as this crystal's is often half the real one, or less."]}, "run_times": {"this_property": ["Our DFT code, HSE06 single point with band energies (6 atoms, 243 k-points, bands at 1 k-point): 63 s on 16 vCPUs (Intel Xeon).", "Our DFT code, r²SCAN single point with independent-particle optics (6 atoms, 540 k-points, 72 bands, k·p interpolation between the k-points): 47 s on 4 vCPUs (Intel Xeon).", "Our DFT code, r²SCAN single point with independent-particle optics (6 atoms, 540 k-points, 1 k-point for the optics, 24 empty bands): 21 s on 4 vCPUs (Intel Xeon).", "Together these used 21 vCPU-minutes."]}}